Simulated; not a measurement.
{"formula": "CaWB3", "space_group": "P2_1/m", "property": "surface energy and work function", "of": {"face": "(1 0 -1)", "terminations": ["WB, with B at 0.29 Å beneath it as cut", "B, with Ca at 0.20 Å beneath it as cut"]}, "method": {"name": "r²SCAN on a slab", "program": "dft", "known_error": "In our r²SCAN tests, work functions were 0.2 eV too low on average and up to 0.7 (37 faces of 16 crystals), and five elements' mean surface energies within 21% of measurement; compounds' are untested."}, "notes": ["The surface stress is rough: in our test on one face of a metal, it went from 0.8 to 1.9 N/m with the mesh and the thickness.", "The slab's two sides differ, so its energy and stress are their means, and any pair of numbers is in the order of the terminations.", "The slab is bare and stoichiometric. A learned potential (PET-OMat) chose its cut and starting positions, from which r²SCAN relaxed it, with its middle held. A reconstruction may have been missed, and no other thickness was tried.", "The values leave out spin–orbit coupling."], "values": {"mean_surface_energy_J_per_m2": 2.01, "work_function_eV": [4.85, 3.25], "mean_tensile_surface_stress_averaged_over_directions_N_per_m": 0.3, "outer_atoms_move_out_from_slab_middle_A": [{"W": -0.2, "B": -0.18}, {"B": -0.29}]}, "structure": {"cell": {"a": 5.491, "b": 3.09, "c": 6.927, "beta": 103.09}, "sites": [["Ca", "2e", 0.1682, 0.25, 0.2053], ["W", "2e", 0.3158, 0.25, 0.716], ["B", "2e", 0.5691, 0.25, 0.0331], ["B", "2e", 0.5887, 0.25, 0.5097], ["B", "2e", 0.9171, 0.25, 0.5099]], "relaxed_in": "r²SCAN", "starting_structure": "a guess, made by putting other elements into another crystal's structure, and relaxing or resizing it with learned potentials", "slab": {"atoms": 30, "thickness_A": 14.2, "surface_cell": {"a": 3.09, "b": 7.8, "gamma": 90.0}}}, "ground_state": {"method": "r²SCAN", "program": "dft", "energy_above_hull_meV_per_atom": 0, "magnetic_order": "none"}, "notes_on_the_results": {"notes": ["The cut breaks 24.9 Ca–B (2.63 to 2.88 Å), 16.6 Ca–W (3.16 to 3.23 Å), 12.4 W–B (2.29 to 2.34 Å) and 4.1 B–B (1.80 Å) bonds per nm², besides 4.1 Ca–B (3.24 Å) contacts, for the two new faces together."]}, "run_times": {"this_property": ["The learned potential PET-OMat, first guess at the structure, which DFT may not use (10 atoms): 11 s on 4 vCPUs (AMD EPYC).", "The learned potential PET-OMat, screening and relaxations of candidate slabs, 3 runs (at most 112 atoms): from 43 s (1 face) to 5.0 min (15 faces) on 16 vCPUs, summing to 6.4 min.", "r²SCAN relaxation in a fixed cell, 4 runs (cell with vacuum, 6 steps): from 35 s (20 atoms, 84 k-points) to 1.9 min (60 atoms, 36 k-points) on 16 vCPUs (Intel Xeon), summing to 5.2 min.", "r²SCAN single point, 8 runs: from 9 s (10 atoms, 1,800 k-points) to 2.3 min (60 atoms, 72 k-points, cell with vacuum) on 16 vCPUs, summing to 6.5 min.", "Together these used 4.9 vCPU-hours.", "These runs were for 4 cuts of its faces together."]}}